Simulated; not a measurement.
{"title": "Diffusion of Pd through WSi₂, by Si vacancies", "series": ["Guests in WSi₂, on the Si site", "Pd in silicides, on a non-metal's site"], "method": "Plane-wave PAW DFT in our DFT code, in a neutral periodic cell of the ideal crystal, of fixed size, at 0 K, with no zero-point energy or spin–orbit coupling. The learned potential PET-OMat-S 1.0 proposed starting structures, and gives none of the values. r²SCAN relaxed them with quicker settings: a 2×2×2 k-mesh, a smearing of 0.2 eV, coarser grids, larger cores for a host's late metals, and plane waves that fade out around 390 eV. r²SCAN's energies are single points at those structures, on a 5×5×5 mesh (interpolated from a coarser one) with that cutoff at 390 eV and a search for lower electronic and magnetic states, and are extrapolated from a smearing of 0.1 eV to none. PBEsol, RPBE and optB86b-vdW gave single points on the coarse mesh, with spin only where r²SCAN has moments and with those structures stretched to each one's own lattice, and take r²SCAN's correction for the mesh.", "search": "The potential found 14 forms and tried 43 paths between them. r²SCAN then made 13 relaxations, screened the saddles that could matter by single points, and made 4 climbing-image elastic bands, from bent starts. No saddle's vibrations were calculated. The search allows one vacancy, within 4.7 Å of the guest, and at most one host atom on a wrong site, so it leaves out clusters of vacancies. This is diffusion through the perfect lattice, while in a real film grain boundaries are often much faster.", "definitions": "The migration barrier is the highest saddle of the lowest path found on which the guest can travel without end, over the defect's lowest form. The pair has to travel as a whole, so the vacancy must also get round the guest, or leave it and come back. A binding energy is positive where the two attract. The activation energies are the highest saddle over the lone guest on its site, with and without the cost of making the vacancy, and hold at low temperature while few guests are paired. But where a vacancy costs less than the binding energy, most guests on these sites are paired in equilibrium, so the one with equilibrium vacancies counts from the pair, and equals the migration barrier. Clusters aren't allowed for. A guest that prefers another sort of site has to pay that difference too. A removed host atom goes to a reservoir at either of two limits. Each is where the host meets that pure element (body-centred cubic W; diamond-cubic Si) or, if that comes first, where the other element's vacancies cost nothing. Each method has its own limits, which are named as in r²SCAN. These are outer bounds, which ignore antisites, the host's other compounds and any that the guest would form. A relaxation volume is by how much the defect would swell the crystal at a fixed shape (which the bulk modulus also assumes), and directions are on the conventional cell's three axes.", "known_errors": "Against measurements, the main method's activation energies with equilibrium vacancies, taken at a pure element's chemical potential or midway between the two and not at these records' narrower limits, were 51% off on average (2.25 eV, and at worst 101% too high, for Mo in MoSi₂) for 10 cases in TiC, ZrC, NbC, NiAl, MoSi₂, TiSi₂, CoSi₂ and TiN, and 9 were too high. That misses our mark for the values. The other functionals erred alike. The cell's size and the search's limits explain a part. The rest, which wasn't tested, is probably that real samples are off stoichiometry, and diffuse by clusters of defects or along boundaries. So diffusion in a real film may be many decades faster. The barrier wasn't checked apart from the other terms. In tests, a final mesh 1.6 times as dense moved 9 barriers by 0.01 eV on average (0.4% of their size, and 0.03 eV at most), and 21 vacancies' formation energies by 0.03 eV on average (1.4% of their size, and 0.13 eV at most). Cells of twice the size moved 14 barriers by 0.09 eV on average (3.0% of their size, and 0.39 eV at most), and 12 vacancies' formation energies by 0.07 eV on average (2.3% of their size, and 0.29 eV at most). VASP in our DFT code's place moved 7 barriers by 0.01 eV on average (0.3% of their size, and 0.02 eV at most), and 4 vacancies' formation energies by 0.01 eV on average (0.3% of their size, and 0.02 eV at most). The search can miss a lower path or form. Of 53 routes that a test searched again, twice as hard and with other potentials, 4 ended with a saddle or a resting form over 0.1 eV lower, and 2 with one that much higher, by up to 23% of the barrier. Binding energies are less sure in proportion. The denser mesh moved 7 of them by 0.03 eV on average (9% of their size, and 0.06 eV at most), and the larger cells moved 10 by 0.04 eV (10%, and 0.14 eV at most).", "doubts": ["Some of these results are doubtful; see the notes after them."], "host": {"name": "WSi₂", "structure": "tetragonal MoSi₂ type", "space_group": "I4/mmm (139)", "r²SCAN lattice constants, Å": [3.212, 3.212, 7.804], "r²SCAN bulk modulus, GPa": 234, "supercell": "192 sites, at least 15.03 Å from their images", "formation energy, eV per atom": {"r²SCAN": -0.31, "PBEsol": -0.45, "RPBE": -0.3, "optB86b-vdW": -0.31}, "r²SCAN mean Bader charges, e": {"W": 0.09, "Si": -0.04}, "r²SCAN chemical potentials, in eV from the pure elements'": {"Si-rich": {"W": -0.94, "Si": 0.0}}}, "values": {"migration barrier, eV": {"r²SCAN": 0.61, "PBEsol": 0.51, "RPBE": 0.48, "optB86b-vdW": 0.45}, "vacancy's formation energy, eV": {"against pure Si": {"PBEsol": 2.3, "RPBE": 1.8, "optB86b-vdW": 1.94}, "Si-rich": {"PBEsol": 2.3, "RPBE": 1.8, "optB86b-vdW": 1.94}}, "activation energy with equilibrium vacancies, eV": {"Si-rich": {"r²SCAN": 2.95, "PBEsol": 3.09, "RPBE": 2.55, "optB86b-vdW": 2.67}}, "binding energy of the lowest pair, eV": {"r²SCAN": -0.32, "PBEsol": -0.28, "RPBE": -0.26, "optB86b-vdW": -0.28}, "activation energy at a fixed concentration of vacancies, eV": {"r²SCAN": 0.93, "PBEsol": 0.79, "RPBE": 0.74, "optB86b-vdW": 0.73}, "r²SCAN binding energy of a pair 4.51 Å apart, partly with the quicker settings, eV": -0.46, "the path's highest hop that moves the guest": {"in which": "the guest moves 1.1 Å", "its top over the lowest pair, eV": {"r²SCAN": 0.2, "PBEsol": 0.22, "RPBE": 0.19, "optB86b-vdW": 0.2}}, "directions": "That barrier is for travel within the (0 0 1) plane or any equivalent. A vacancy that goes further than 4.7 Å from the guest wasn't tried, and might open more directions at that barrier.", "migration barrier in all three dimensions (an upper bound), eV": {"r²SCAN": 2.26, "PBEsol": 2.32, "RPBE": 2.12, "optB86b-vdW": 2.11}}, "rates": {"about": "Each is log₁₀ of a rate in s⁻¹, as ν exp(−E/kT) with that functional's energy. ν is 4.1 THz, the frequency in a sine-shaped well of the limiting hop's r²SCAN height, length and mass. That leaves out the entropy and the number of equivalent hops, which can add two or more decades, and an error of 0.1 eV is 0.75 decades at 400 °C.", "one pair's passages over the highest saddle": {"100 °C": {"r²SCAN": 4.4, "PBEsol": 5.7, "RPBE": 6.1, "optB86b-vdW": 6.5}, "400 °C": {"r²SCAN": 8.1, "PBEsol": 8.8, "RPBE": 9.0, "optB86b-vdW": 9.2}, "800 °C": {"r²SCAN": 9.8, "PBEsol": 10.2, "RPBE": 10.4, "optB86b-vdW": 10.5}}}, "the lowest form, in r²SCAN": {"form": "The guest is on a site of Si, 0.22 Å from its centre. Empty site: Si (2.4 Å from the guest).", "guest's nearest atoms' distances, Å": {"Si": [2.47, 2.47, 2.64, 2.67, 2.96, 2.96], "W": [2.65, 2.66, 2.77, 2.77, 2.84]}, "guest's Bader charge, e": -0.61, "guest's Bader volume, Å³": 15.8, "guest's moment, μB": 0.0, "relaxation volume, Å³": 2.8}, "the highest saddle, in r²SCAN": {"on a hop in which": "an atom of Si moves 2.31 Å", "that atom's nearest atoms' distances, Å": {"Pd": [2.36], "W": [2.38, 2.42, 3.02], "Si": [2.52, 2.67, 2.77]}, "guest's nearest atoms' distances, Å": {"Si": [2.36, 2.5, 2.53, 2.55, 2.57], "W": [2.69, 2.73, 2.74, 2.76, 2.77]}, "guest's Bader charge, e": -0.87, "guest's Bader volume, Å³": 15.3, "guest's moment, μB": 0.0, "relaxation volume, Å³": 5.6}, "path": {"about": "Energies here are r²SCAN's with the quicker settings, over form A, which is the lowest with the final ones. These hops can be repeated without end, and each round advances the guest by 1.61 Å along [0 1 0] on average.", "forms": {"A": {"energy, eV": 0.0, "form": "The guest is on a site of Si, 0.22 Å from its centre. Empty site: Si (2.4 Å from the guest)."}, "B": {"energy, eV": 0.31, "form": "The guest is on a site of Si, 0.12 Å from its centre. Empty site: Si (3.1 Å from the guest)."}, "C": {"energy, eV": 0.07, "form": "The guest lies off the sites, 1.31 Å from the nearest. Empty sites: Si (1.3 Å from the guest), Si (1.3 Å from the guest)."}}, "hops": [{"from": "A", "to": "B", "in which": "an atom of Si moves 2.31 Å", "top, eV": 0.52}, {"from": "B", "to": "A", "in which": "an atom of Si moves 2.31 Å", "top, eV": 0.52}, {"from": "A", "to": "C", "in which": "the guest moves 1.1 Å", "top, eV": 0.21}, {"from": "C", "to": "A", "in which": "the guest moves 1.1 Å", "top, eV": 0.21}]}, "notes_on_the_results": {"doubts": ["In r²SCAN the guest and a vacancy on the Si sites still repel by 0.46 eV when 4.51 Å apart. If that comes from the cell's size, that site's solution, binding and activation energies are off by up to as much."]}, "run_times": ["r²SCAN relaxation of the perfect supercell, in our DFT code (192 atoms): 130 s on 16 vCPUs (AMD EPYC).", "r²SCAN single points at the full cutoff, on the fine mesh with a search for lower electronic states, and on the coarse mesh, in our DFT code, 8 runs (191 to 192 atoms): 530 to 2,157 s each on 32 vCPUs (AMD EPYC, Intel Xeon).", "single points in PBEsol, RPBE, optB86b-vdW, in our DFT code, 4 runs (191 to 192 atoms): 189 to 3,910 s each on 8 vCPUs (AMD EPYC, Intel Xeon).", "relaxations of a reference crystal or molecule in each functional, in our DFT code, 8 runs (1 to 8 atoms): 4 to 53 s each on 8 vCPUs (AMD EPYC, Intel Xeon).", "a search for forms and paths with the learned potential PET-OMat-S 1.0, which only proposes structures (191 atoms): 541 s on 8 vCPUs (Intel Xeon).", "a stretch of the search for the lowest path, which is many r²SCAN relaxations and elastic bands, in our DFT code, 2 runs (191 atoms): 1,342 to 2,859 s each on 16 vCPUs (AMD EPYC, Intel Xeon).", "a search for single sites' forms with the learned potential PET-OMat-S 1.0, which only proposes structures, 2 runs (191 to 192 atoms): 52 to 248 s each on 4 vCPUs (AMD EPYC, Intel Xeon).", "r²SCAN relaxations of one site, in our DFT code, 2 runs (191 to 192 atoms): 141 to 145 s each on 8 vCPUs (AMD EPYC)."]}